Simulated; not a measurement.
{"formula": "Rb2NaMoCl6", "space_group": "Fm-3m", "property": "effective masses", "method": {"name": "r²SCAN+U+rVV10 without spin–orbit coupling or phonons, as the bare bands' conductivity masses, averaged over each edge's carriers at 300 K", "program": "The DFT code and BoltzTraP2 26.3.1", "known_error": "We have no test on magnets, whose masses depend strongly on the functional and the U."}, "notes": ["The distance to the next band is the least at one k-point, among the states within 0.1 eV of the edge.", "The masses are averaged over magnetic domains.", "The moments are held in their order, which a real crystal may have lost at 300 K. Another order, even of nearly the same energy, can halve or double a heavy mass.", "These masses can depend strongly on the U, and with the same U two codes differed by a quarter in one of our tests. Real carriers in such a crystal may hop as small polarons, which are left out.", "The remaining notes are on the crystal's structure and ground state.", "r²SCAN+U+rVV10 can choose the wrong magnetic order, or give one to a crystal that really has none."], "caution": "Some of these results are doubtful; see the notes after them.", "values": {"electron_mass_mₑ": 1.1, "electron_density_of_states_mass_mₑ": 1.1, "effective_density_of_conduction_states_at_300_K_per_cm3": 3e+19, "distance_to_the_next_conduction_band_of_its_spin_eV": 0.24, "hole_mass_mₑ": 2.2, "hole_density_of_states_mass_mₑ": 3.3, "effective_density_of_valence_states_at_300_K_per_cm3": 1.5e+20, "distance_to_the_next_valence_band_of_its_spin_eV": 0.14}, "structure": {"cell": {"a": 10.241}, "sites": [["Rb", "8c", 0.25, 0.25, 0.25], ["Na", "4a", 0, 0, 0], ["Mo", "4b", 0.5, 0.5, 0.5], ["Cl", "24e", 0.26, 0, 0]], "relaxed_in": "r²SCAN+U+rVV10 (U = 2.7 eV on Mo)", "starting_structure": "a calculated one from the Materials Project"}, "ground_state": {"method": "r²SCAN+U+rVV10", "program": "dft", "energy_above_hull_meV_per_atom": 0, "magnetic_order": "antiferromagnetic"}, "notes_on_the_results": {"notes": ["HSE06 puts a band edge in another valley, so the masses may differ from these.", "The magnetic cell is twice as large as the crystal's primitive cell. That folds the bands, so the next band can be the same one, brought from another wavevector.", "The remaining notes are on the crystal's structure and ground state.", "The gap in r²SCAN+U+rVV10 may be too narrow, but a U on Mo or W can also open a gap in a crystal that is really a metal."]}, "run_times": {"this_property": ["r²SCAN+U+rVV10 single point with band energies, 6 runs (20 atoms, 108 k-points, spin-polarised): from 8 s (bands at 1 k-point) to 82 s (bands at 95 k-points) on 16 vCPUs, summing to 4.0 min.", "BoltzTraP2, band interpolation and Boltzmann transport (20 atoms, 10 bands, 191 irreducible k-points): 3 s on 4 vCPUs (AMD EPYC).", "Together these used 65 vCPU-minutes."]}}